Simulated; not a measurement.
{"formula": "Cu15Ga4Si", "space_group": "P4/mmm", "property": "Bader charges", "method": {"name": "r²SCAN, with Bader's analysis of the density", "program": "our DFT code", "known_error": "In our tests on over 100 crystals, our DFT code's and VASP's mean charges of an element differed by 0.01 e in the median, and by about 0.3 e at most, in perchlorates, where our DFT code's match a calculation with all the electrons."}, "notes": ["Sites are numbered by element in the order of the structure's list, and are given only where an element's atoms differ by 0.05 e or more.", "A Bader charge is not an oxidation state: in a salt it's usually smaller, and in an alloy it also counts how the atoms share the space.", "Our own script averages the atoms' charges, and gives any maximum of the density on a bond between two like atoms of a non-metal or metalloid to those atoms.", "Electrons between the atoms, as in an electride, count as an atom's unless the density has a maximum there."], "structure": {"cell": {"a": 3.633, "c": 18.224}, "sites": [["Cu", "1a", 0, 0, 0], ["Cu", "2e", 0, 0.5, 0.5], ["Cu", "2g", 0, 0, 0.1971], ["Cu", "2g", 0, 0, 0.3992], ["Cu", "4i", 0, 0.5, 0.096], ["Cu", "4i", 0, 0.5, 0.2985], ["Ga", "2h", 0.5, 0.5, 0.198], ["Ga", "2h", 0.5, 0.5, 0.3993], ["Si", "1c", 0.5, 0.5, 0]], "relaxed_in": "r²SCAN", "starting_structure": "a calculated one from the Alexandria database"}, "values": {"mean_charges_e": {"Cu": -0.07, "Ga": 0.25, "Si": 0.02}, "charges_of_unlike_sites_e": {"Cu1": 0.0, "Cu2": -0.08, "Cu3": -0.08, "Cu4": -0.09, "Cu5": -0.05, "Cu6": -0.08}, "mean_basin_volumes_Å3": {"Cu": 11.8, "Ga": 12.8, "Si": 13.3}}, "ground_state": {"method": "r²SCAN", "program": "our DFT code", "energy_above_hull_meV_per_atom": 16, "magnetic_order": "none"}, "run_times": {"this_property": ["Our DFT code, r²SCAN single point with Bader charges (20 atoms, 900 k-points): 69 s on 16 vCPUs (Intel Xeon)."]}}